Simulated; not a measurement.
{"formula": "CsSnI3", "space_group": "Pnma", "property": "spin–orbit splittings at the band edges", "method": {"name": "r²SCAN with spin–orbit coupling", "program": "dft", "known_error": "In our tests on 11 semiconductors with no atom heavier than tellurium, r²SCAN's split-off energies were typically 5% under the measured ones (in Carrier and Wei, arXiv:cond-mat/0403409), while its gaps are usually too narrow, and its spin splittings have had only one test against measurement (Sakano et al., arXiv:1205.3005)."}, "notes": ["The bands, and so the gap, were made self-consistent with spin–orbit coupling, with no atom moved.", "The crystal has an inversion, which with time reversal keeps every level twofold, so no band's spins are split.", "The remaining notes are on the crystal's structure and ground state.", "With spin–orbit coupling a gap in r²SCAN+rVV10 is usually too narrow, so it needn't be nearer the real one than the gap without."], "caution": "The crystal's structure or ground state is in some doubt; see the notes after the results.", "structure": {"cell": {"a": 8.816, "b": 12.326, "c": 8.381}, "sites": [["Cs", "4c", 0.07, 0.25, 0.526], ["Sn", "4a", 0, 0, 0], ["I", "4c", 0.0018, 0.25, 0.0623], ["I", "8d", 0.1992, 0.5311, 0.3055]], "relaxed_in": "r²SCAN+rVV10", "starting_structure": "a calculated one from the Materials Project"}, "values": {"r²SCAN_gap_without_the_coupling_eV": 0.82, "r²SCAN_gap_with_the_coupling_eV": 0.51, "valence_top_at": "Γ", "conduction_bottom_at": "Γ", "valence_spin_splitting_meV": 0, "valence_spin_splitting_coefficient_α_eV_Å": 0, "conduction_spin_splitting_meV": 0, "conduction_spin_splitting_coefficient_α_eV_Å": 0}, "ground_state": {"method": "r²SCAN+rVV10", "program": "dft", "energy_above_hull_meV_per_atom": 15, "magnetic_order": "none"}, "notes_on_the_results": {"notes": ["Without the coupling, the conduction edge at Γ has three levels within 199 meV. With it, the second pair of levels there lies 392 meV higher than the first, and the third 507 meV higher. The closest fit to one threefold level has a split-off energy of 426 meV. That doesn't count as a value, since without the coupling another level lies only 173 meV beyond them, and may be among those pairs.", "Without the coupling, the valence edge isn't a threefold level that lies clear of the other bands, so it gets no split-off energy.", "The remaining notes are on the crystal's structure and ground state.", "The crystal's relaxation moved far from the starting structure.", "The crystal lies 15 meV per atom above another structure of this formula, a measured one (COD 4117956) in space group Pnma too but with its atoms arranged differently.", "The ground state's band edges weren't searched for again with spin–orbit coupling, so its gap with that may be too wide.", "At its size, the gap in r²SCAN+rVV10 is typically 20 to 40% too narrow, by our tests, and can be under half the real one."]}, "run_times": {"this_property": ["r²SCAN single point (20 atoms, 18 k-points): 28 s on 4 vCPUs (Intel Xeon).", "r²SCAN single point (20 atoms, 54 k-points): 12 s on 16 vCPUs (AMD EPYC).", "r²SCAN single point with band energies, 5 runs (20 atoms, 24 k-points): from 10 s (bands at 10 k-points) to 22 s (bands at 52 k-points) on 16 vCPUs, summing to 65 s.", "r²SCAN+SOC single point with band energies (20 atoms, 24 k-points, with a search for the band edges over many further k-points): 43 s on 16 vCPUs (AMD EPYC).", "Together these used 34 vCPU-minutes."]}}